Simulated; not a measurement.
{"formula": "Hf2Bi", "space_group": "I4/mmm", "property": "electric field gradients and quadrupole couplings", "method": {"name": "r²SCAN", "program": "dft", "known_error": "In our tests on 74 crystals, none a known magnet or with a U, 83 quadrupole couplings lay typically 10% from the measured ones, but small ones can be far off, and in four salts with nearly degenerate d orbitals Fe's Mössbauer splittings were mostly 1.6 to 3 times too large."}, "notes": ["The gradients are for atoms at rest. Vzz is the tensor's principal value of largest size. A coupling is the size of eQVzz/h, for the isotope's tabulated quadrupole moment Q (Stone, IAEA, INDC(NDS)-0833, 2021, and for Bi arXiv:2503.19488). The gradients are calculated with harder PAW data than usual, which can change the gradients at elements other than Bi by about a tenth.", "Spin–orbit coupling is left out, which can move the gradients at and beside Hf and Bi. In our tests it moved some heavy elements' by next to nothing, and Bi's in Bi₂Se₃ by over half.", "The gradients are those of the magnetic state, whose order, uneven filling of the orbitals or slight distortion can give a site a gradient or an asymmetry that the structure's symmetry forbids. Where it makes a site's atoms differ, the largest is given. An NQR line leaves out the hyperfine field of that order, which would split it."], "caution": "Some of these results are doubtful; see the notes after them.", "structure": {"cell": {"a": 3.753, "c": 9.719}, "sites": [["Hf", "4e", 0, 0, 0.3352], ["Bi", "2a", 0, 0, 0]], "relaxed_in": "r²SCAN", "starting_structure": "a calculated one from the Open Quantum Materials Database"}, "values": {"sites": {"Hf": {"Vzz_1e21_V_per_m2": -7.99, "asymmetry": 0.0, "isotope": "177Hf", "quadrupole_coupling_size_MHz": 651, "highest_NQR_line_MHz": 139}, "Bi": {"Vzz_1e21_V_per_m2": 24.1, "asymmetry": 0.0, "Vzz_axis": "along c (towards a neighbouring Hf)", "isotope": "209Bi", "quadrupole_coupling_size_MHz": 246, "highest_NQR_line_MHz": 41.0}}}, "ground_state": {"method": "r²SCAN", "program": "dft", "energy_above_hull_meV_per_atom": 41, "magnetic_order": "antiferromagnetic"}, "notes_on_the_results": {"notes": ["By Löwdin's projections, Bi's p orbital along the axis of Vzz holds 1.14 electrons, and the two across it 1.20 each on average. These counts move charge from anions to cations, so they compare only between sites with like neighbours, and to about 0.03 electron. In our tests an imbalance of under 0.2 electron followed the gradient poorly.", "At Hf, a coarser mesh of k-points may change the gradient by up to a quarter, or by 0.04 × 10²¹ V/m² where it is small.", "The remaining notes are on the crystal's structure and ground state.", "The crystal lies 41 meV per atom above another structure of this formula, one from the Materials Project in space group C2/m.", "Each spin is spread over several atoms or lies between them. The spin density's absolute value adds up to 0.46 μB per formula unit, and the moments within atomic spheres, without their signs, to 0.29. The state that counts as parallel spins has a net moment of 0.39 μB per formula unit. DFT often gives a metal weak moments that the real one lacks, so this one's may not be real."]}, "run_times": {"this_property": ["r²SCAN single point with electric field gradients (6 atoms, 2,890 k-points, spin-polarised, 800 eV cutoff): 5.1 min on 16 vCPUs (Intel Xeon).", "r²SCAN single point with electric field gradients (6 atoms, 1,352 k-points, spin-polarised, 800 eV cutoff): 5.5 min on 4 vCPUs (Intel Xeon).", "r²SCAN single point (6 atoms, 1,600 k-points, spin-polarised): 3.4 min on 4 vCPUs (Intel Xeon).", "Together these used 1.9 vCPU-hours."]}}